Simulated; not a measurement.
{"formula": "Rh3In4", "space_group": "R-3m", "property": "plasma frequency and Fermi velocity", "method": {"name": "r²SCAN", "program": "The DFT code and BoltzTraP2 26.3.1", "known_error": "In our tests on 28 metals, its plasma frequencies missed the measured ones by 13% in the median and were mostly too high, most of all in the magnets Fe and FeSn, at 1.7 and 2.6 times the measured."}, "notes": ["BoltzTraP2 interpolated the bands from 169 irreducible k-points. The sums over the Fermi surface are at 300 K, without spin–orbit coupling. The plasma frequency is Drude's, unscreened. All electrons are taken to have one mean free path λ, which isn't calculated. Correlations that make electrons heavier are left out."], "values": {"plasma_frequency_eV": 4.97, "rms_fermi_velocity_1e5_m_per_s": 6.1, "resistivity_times_mean_free_path_1e-16_ohm_m2": 12.7, "lowest_plasma_frequency_eV": 4.0, "highest_plasma_frequency_eV": 5.39, "resistivity_times_mean_free_path_along_best_axis_1e-16_ohm_m2": 10.5, "resistivity_times_mean_free_path_along_worst_axis_1e-16_ohm_m2": 21.9}, "structure": {"cell": {"a": 4.508, "c": 21.846}, "sites": [["Rh", "3a", 0, 0, 0], ["Rh", "6c", 0, 0, 0.2533], ["In", "6c", 0, 0, 0.1285], ["In", "6c", 0, 0, 0.3795]], "relaxed_in": "r²SCAN", "starting_structure": "a calculated one from the Alexandria database"}, "ground_state": {"method": "r²SCAN", "program": "dft", "energy_above_hull_meV_per_atom": 5, "magnetic_order": "none"}, "notes_on_the_results": {"notes": ["The plasma frequency is 5.39 eV in the ab plane and 4.00 along c, with a root mean square of 4.97.", "The resistivity times λ is 10.5 × 10⁻¹⁶ Ω m² in the ab plane and 21.9 along c, with a harmonic mean of 12.7."]}, "run_times": {"this_property": ["r²SCAN single point with band energies, 2 runs (7 atoms, 392 k-points): 20 s (bands at 80 k-points) and 27 s (bands at 169 k-points) on 4 vCPUs (AMD EPYC).", "r²SCAN single point with band energies (7 atoms, 392 k-points, bands at 320 k-points): 7 s on 16 vCPUs (AMD EPYC).", "BoltzTraP2, band interpolation and Boltzmann transport, 2 runs (7 atoms, 4 bands): 7 s (80 irreducible k-points) and 7 s (169 irreducible k-points) on 4 vCPUs (AMD EPYC).", "Together these used 5.9 vCPU-minutes."]}}